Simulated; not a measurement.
{"formula": "Sr6MgCu2", "space_group": "Immm", "property": "magnetic ground state among collinear orders", "method": {"name": "r²SCAN", "program": "dft", "known_error": "On metals with no moment on V to Ni or in an f shell in our tests, it told rightly whether a magnet has a net moment or is an antiferromagnet in 4 of 7, gave moments to 7 of 18 that have no magnetic order, and made weak magnets' moments several times too large. Its competing phases and elements may have used any of our builds. Put on one zero, their energies agreed within 0.13 meV per atom in nine of ten, but about one magnetic run in fifty ended in another state."}, "notes": ["The moments are spins alone, and a site's is that within a sphere whose radius is about 0.4 of its atom's shortest bond.", "A label such as Sr1 counts that element's sites, in the structure's order.", "The polarisation is averaged over about 0.1 eV.", "r²SCAN can give a metal moments that are too large, or that the real one lacks, and can choose the wrong order."], "caution": "Some of these results are doubtful; see the notes after them.", "values": {"magnetic_order": "ferromagnetic", "kind_of_order_is_decided_in_this_method": false, "net_moment_μB_per_formula_unit": 0.42, "magnetisation_T": 0.014, "site_moments_μB": {"Sr1": 0.03, "Mg1": 0.03, "Mg2": 0.1, "Cu1": -0.03}, "spin_polarisation_at_fermi_level_percent": 0, "list_of_orders": [{"order": "parallel spins", "energy_meV_per_magnetic_atom": 0}, {"order": "no moments", "energy_meV_per_magnetic_atom": 56}]}, "structure": {"cell": {"a": 10.582, "b": 11.146, "c": 11.698}, "sites": [["Sr", "8l", 0, 0.1912, 0.2414], ["Sr", "8m", 0.3189, 0, 0.3335], ["Sr", "8n", 0.2887, 0.1785, 0], ["Mg", "2a", 0, 0, 0], ["Mg", "2c", 0.5, 0.5, 0], ["Cu", "4g", 0, 0.3143, 0], ["Cu", "4j", 0.5, 0, 0.106]], "relaxed_in": "r²SCAN", "starting_structure": "a calculated one from the Alexandria database"}, "ground_state": {"method": "r²SCAN", "program": "dft", "energy_above_hull_meV_per_atom": 59}, "notes_on_the_results": {"notes": ["By their coarse meshes of k-points, the list's energies can be several meV off.", "The magnetic order is undecided, since no order with opposed spins was tried. The values are for parallel spins.", "This is the lowest state found from two collinear starts. The list's distances and energies, per magnetic atom, are from rougher runs with fewer k-points, on the structure relaxed from parallel spins. With the two compared states relaxed and with the full k-points, the best other state lies 45 meV per magnetic atom higher. Most of the moment lies outside the spheres of the atoms that count as magnetic, so these energies aren't couplings between those atoms' spins. The atoms that count as magnetic here are half of the Mg."]}}